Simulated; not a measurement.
{"formula": "ZrGeCl6", "space_group": "C2/m", "property": "orbital make-up of the electronic states", "method": {"name": "r²SCAN+rVV10, with Löwdin's projections of the states", "program": "our DFT code", "known_error": "In our tests on 61 crystals, our DFT code and VASP agreed within 0.05 eV on a centre and 1 point on a share nine times in ten, but another choice of orbitals often changes a share by 10 to 60% of itself, and typically moves a centre by 0.1 eV, or by 0.3 for an early metal's d and 0.7 for a metal's p."}, "notes": ["Our DFT code projects the states on free atoms' orbitals, made orthogonal by Löwdin's method, and our own script averages over energy, so counts and shares are approximate.", "A shell's centre is the mean energy of the middle 80% of its filled states, over all its element's atoms, and its marks are the means around their 10% and 90% points. Its count includes its share of the bonds, so a formally empty shell has one too.", "Energies are from the valence-band top, and states are counted down to −17 eV. A shell may have gaps between its marks, so its centre is a mean and needn't be a level. Weight in a distant band can pull a mark far out, and the centre too.", "The shares of the highest filled and the lowest empty state are means over any states that are degenerate with them. Those within 0.3 eV can differ, since a flatter band nearby can outweigh that state.", "The rest of the states lies in shells that aren't named, such as most elements' outer s, or in no orbital, as between the atoms. Most metals' empty p shells aren't projected on, so their neighbours' counts and shares take in part of that weight.", "The remaining notes are on the crystal's structure and ground state.", "The gap of a halide in r²SCAN+rVV10 is typically 25 to 35% too narrow, by our tests."], "structure": {"cell": {"a": 6.373, "b": 10.812, "c": 6.348, "beta": 107.06}, "sites": [["Zr", "2a", 0, 0, 0], ["Ge", "2d", 0, 0.5, 0.5], ["Cl", "4i", 0.246, 0, 0.7646], ["Cl", "8j", 0.2329, 0.1589, 0.2405]], "relaxed_in": "r²SCAN+rVV10", "starting_structure": "a calculated one from the Alexandria database"}, "values": {"filled_shells": {"Zr 4d": {"electrons_per_atom": 2.4, "centre_eV": null, "lower_mark_eV": null, "upper_mark_eV": -1.8}, "Ge 4s": {"electrons_per_atom": 1.9, "centre_eV": -5.79, "lower_mark_eV": -9.4, "upper_mark_eV": -0.5}, "Ge 4p": {"electrons_per_atom": 1.5, "centre_eV": null, "lower_mark_eV": null, "upper_mark_eV": -2.8}, "Cl 3p": {"electrons_per_atom": 5.4, "centre_eV": -2.61, "lower_mark_eV": -4.2, "upper_mark_eV": -1.3}}, "shares_within_0.3_eV_of_the_valence_band_top_percent": {"Cl 3p": 67, "Ge 4s": 28, "Zr 4d": 3, "the rest": 2}, "shares_within_0.3_eV_of_the_conduction_band_bottom_percent": {"Zr 4d": 77, "Cl 3p": 13, "Ge 4p": 6, "the rest": 4}, "shares_of_the_highest_filled_state_percent": {"Cl 3p": 70, "Ge 4s": 28, "the rest": 2}, "shares_of_the_lowest_empty_state_percent": {"Zr 4d": 82, "Ge 4p": 10, "Cl 3p": 5, "the rest": 3}}, "ground_state": {"method": "r²SCAN+rVV10", "program": "our DFT code", "energy_above_hull_meV_per_atom": 35, "magnetic_order": "none"}, "notes_on_the_results": {"notes": ["Part of Zr 4d lies far down, among the s bands, which pull its lower mark down to −13.0 eV, and can pull its centre too, which comes out at −4.23 eV, so neither is given as a value.", "Part of Ge 4p lies far down, among the s bands, which pull its lower mark down to −14.9 eV, and can pull its centre too, which comes out at −5.66 eV, so neither is given as a value."]}, "run_times": {"this_property": ["Our DFT code, r²SCAN+rVV10 single point with density of states (8 atoms, 100 k-points, 1,089-point k-mesh for the density of states): 8 s on 16 vCPUs (AMD EPYC)."]}}